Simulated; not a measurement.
{"series": "Crystals of M(C8H18PS2)3 (C8H18PS2 is CC(C)CP(=S)([S-])CC(C)C)", "what_changes": "the metal M, or the crystal's form", "about": "These values are gathered from the members' own records, and the series may have further members that aren't given here. A pair of members is compared in the methods that have both. The methods disagree on it if two put it in opposite orders, each by more than any stated margin, and it's otherwise too close to tell if one is within that margin. Signs are counted likewise. A percentage is null where the mean size is within the margin. Agreement between methods doesn't show that they're right.", "quantities": [{"quantity": "the static energy of sublimation, in kJ/mol", "methods_and_checks": ["Plane-wave PAW DFT in VASP 6.6.1, at 520 eV, without spin–orbit coupling. rev-vdW-DF2 relaxed the crystal, with its cell and in its starting symmetry unless a mode at Γ proved clearly unstable, and the free molecule. r²SCAN-D4, r²SCAN+rVV10 and, in all but the dearest crystals, PBE0-D4 are single points on those structures. The compound is taken to stay this crystal and to evaporate whole: melting, other crystal forms, the loss of a ligand and decomposition weren't calculated, so a value doesn't show that it can be sublimed. In a check against measurements, rev-vdW-DF2 met our marks for enthalpies and temperatures, but missed our mark for changes between like compounds. They're mostly halides, carbonyls, cyclopentadienyls and β-diketonates, with no amide or alkoxide. Some vibrations, single points and gases' shapes were redone after its first scores. On 69 measured crystals the enthalpy's mean error was 13% in rev-vdW-DF2, 13% in r²SCAN-D4, 19% in r²SCAN+rVV10 and 11% in PBE0-D4, with biases of +8%, +3%, +17% and +3%. Part of that is the measurements', as two of one compound differ by 13% on average, in the 39 that have several. In rev-vdW-DF2 the change between 92 like pairs was off by 14 kJ/mol (81% of its mean size), with the right sign in 40 of the 53 changes of 10 kJ/mol or more. On 29, the kelvins at which a measured pressure is reached were off by 8%, 12%, 8% and 12%, in that order of methods, and the pressures by a mean 1.0, 1.6, 1.0 and 1.7 powers of ten. For the 16 metal-organics, hypothetical packings included, log10 of the calculated pressure over the measured one averaged +1.2, +1.9, +0.1 and +2.4, and 9 M(acac)3's entropies of sublimation were 12 to 20% too high, which r²SCAN+rVV10's high enthalpies offset. Hypothetical packings were off by 24% in 25 enthalpies and 15% in 6 temperatures, in rev-vdW-DF2. The worst temperature, ZrBr4's, was off by -44%."], "members": [{"member": "Ga(C8H18PS2)3 in Cc, COD 4319933", "rev-vdW-DF2": 205.7, "r²SCAN-D4": 179.2, "r²SCAN+rVV10": 203.6, "PBE0-D4": 179.6}, {"member": "In(C8H18PS2)3 in R-3, COD 4319934", "rev-vdW-DF2": 209.6, "r²SCAN-D4": 179.3, "r²SCAN+rVV10": 205.7, "PBE0-D4": 178.7}, {"member": "Bi(C8H18PS2)3 in P2_1/c, COD 2226321", "rev-vdW-DF2": 202.4, "r²SCAN-D4": 172.8, "r²SCAN+rVV10": 199.5, "PBE0-D4": 174.1}], "agreement": {"margin": 2.0, "all methods": {"on_each_member's_sign": {"agree": 3, "disagree": 0}, "on_each_pair's_order": {"agree": 2, "disagree": 0, "too_close_to_tell": 1}}, "r²SCAN-D4 against rev-vdW-DF2": {"on_each_member's_sign": {"agree": 3, "disagree": 0}, "on_each_pair's_order": {"agree": 2, "disagree": 0, "too_close_to_tell": 1}, "mean_difference": -28.8, "mean_absolute_difference_as_percent_of_the_mean_size": 14.0, "mean_absolute_difference_in_changes_between_members_as_percent_of_their_mean_size": 52.8}, "r²SCAN+rVV10 against rev-vdW-DF2": {"on_each_member's_sign": {"agree": 3, "disagree": 0}, "on_each_pair's_order": {"agree": 3, "disagree": 0}, "mean_difference": -2.97, "mean_absolute_difference_as_percent_of_the_mean_size": 1.4, "mean_absolute_difference_in_changes_between_members_as_percent_of_their_mean_size": 25.0}, "PBE0-D4 against rev-vdW-DF2": {"on_each_member's_sign": {"agree": 3, "disagree": 0}, "on_each_pair's_order": {"agree": 2, "disagree": 0, "too_close_to_tell": 1}, "mean_difference": -28.4, "mean_absolute_difference_as_percent_of_the_mean_size": 13.8, "mean_absolute_difference_in_changes_between_members_as_percent_of_their_mean_size": 66.7}}}]}